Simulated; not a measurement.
{"formula": "YScAg6", "space_group": "C2/m", "property": "Bader charges", "method": {"name": "r²SCAN, with Bader's analysis of the density", "program": "our DFT code", "known_error": "In our tests on over 100 crystals, our DFT code's and VASP's mean charges of an element differed by 0.01 e in the median, and by about 0.3 e at most, in perchlorates, where our DFT code's match a calculation with all the electrons."}, "notes": ["Sites are numbered by element in the order of the structure's list, and are given only where an element's atoms differ by 0.05 e or more.", "A Bader charge is not an oxidation state: in a salt it's usually smaller, and in an alloy it also counts how the atoms share the space.", "Our own script averages the atoms' charges, and gives any maximum of the density on a bond between two like atoms of a non-metal or metalloid to those atoms.", "Electrons between the atoms, as in an electride, count as an atom's unless the density has a maximum there."], "values": {"mean_charges_e": {"Y": 1.72, "Sc": 1.61, "Ag": -0.55}, "charges_of_unlike_sites_e": {"Ag1": -0.6, "Ag2": -0.54, "Ag3": -0.52}, "mean_basin_volumes_Å3": {"Y": 15.0, "Sc": 11.5, "Ag": 21.1}}, "structure": {"cell": {"a": 9.284, "b": 4.318, "c": 8.595, "beta": 117.45}, "sites": [["Y", "2a", 0, 0, 0], ["Sc", "2c", 0, 0, 0.5], ["Ag", "4i", 0.2467, 0, 0.8637], ["Ag", "4i", 0.2523, 0, 0.3834], ["Ag", "4i", 0.4956, 0, 0.2557]], "relaxed_in": "r²SCAN", "starting_structure": "a calculated one from the Alexandria database"}, "ground_state": {"method": "r²SCAN", "program": "our DFT code", "energy_above_hull_meV_per_atom": 57, "magnetic_order": "none"}, "run_times": {"this_property": ["Our DFT code, r²SCAN single point with Bader charges (8 atoms, 576 k-points): 13 s on 16 vCPUs (AMD EPYC)."]}}